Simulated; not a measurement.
{"formula": "Na2PdSe2", "space_group": "Cmc2_1", "property": "lattice thermal conductivity", "of": {"temperature_K": 300}, "method": {"name": "the phonons' Boltzmann equation with three-phonon, four-phonon and isotope scattering, and wave-like tunnelling between branches, on forces from r²SCAN", "program": "The DFT code, phono3py 4.13 and FourPhonon 1.3, with our own scripts for the force constants", "known_error": "In our test of r²SCAN near 300 K on 44 crystals that are bonded in three dimensions, it lay typically 13% above single crystals' measured values and 50% above polycrystals', and one in ten was off by a factor of 2."}, "notes": ["The crystal is taken as perfectly ordered, and any mixing of its elements on one kind of site, as in a solid solution, would usually lower the conductivity, and greatly if their masses differ widely.", "The conductivity is a mean over directions, for the perfect lattice as it is at 0 K, whether or not that survives to this temperature.", "The force constants were fitted to the forces in 142 randomly displaced supercells, with Born charges found by perturbation theory with r²SCAN.", "The strongest bonds set the cubic forces' share, which says little of a loosely held atom.", "The carriers' medians are weighted by the heat that each mode carries, and that of the free path needn't be the product of the other two. These medians follow whichever modes still carry the heat, so more scattering can raise them.", "The carriers' speed along a direction is only its part that way, and the figures that name no direction are of the mean.", "Branches are counted from the lowest at each wavevector.", "The phonons' mesh has 850 wavevectors, and a listed mode's share of the heat is that of all its equivalent wavevectors together. The modes nearest Γ also stand for the longer waves that the mesh misses, so their shares, and those of the lowest frequencies, depend on the mesh. The four-phonon rates are sampled at random, so the lifetime and share of a mode that is scattered mostly that way can be far off.", "Tunnelling between branches is in the conductivity, and is left out of the shares of the heat and of the medians.", "An element's sites are numbered in the order in which the structure lists them.", "Wavevectors q are in the reciprocal axes of the conventional cell."], "structure": {"cell": {"a": 3.711, "b": 10.707, "c": 11.319}, "sites": [["Na", "4a", 0, 0.0634, 0], ["Na", "4a", 0, 0.3242, 0.2205], ["Pd", "4a", 0, 0.3648, 0.8788], ["Se", "4a", 0, 0.0468, 0.2592], ["Se", "4a", 0, 0.2225, 0.4998]], "relaxed_in": "r²SCAN", "starting_structure": "a calculated one from the Materials Project"}, "values": {"conductivity_W_per_m_K": 1.6, "conductivity_by_axis_W_per_m_K": {"a": 3.5, "b": 0.81, "c": 0.68}, "isotopically_pure_conductivity_W_per_m_K": 1.7, "conductivity_in_100_nm_grains_W_per_m_K": 1.4, "conductivity_by_axis_within_one_100_nm_grain_W_per_m_K": {"a": 2.9, "b": 0.65, "c": 0.53}, "frequency_below_which_heat_is_carried_in_100_nm_grains_cm-1": {"50%": 54, "90%": 113}, "percent_of_heat_by_the_lowest_three_branches_in_100_nm_grains": 47, "lattice_thermal_diffusivity_mm2_per_s": 0.94, "isochoric_heat_capacity_MJ_per_m3_K": 1.76, "heat_carriers": {"median_free_path_nm": 9.4, "median_speed_km_per_s": 2.0, "median_lifetime_ps": 3.9, "percent_of_heat_capacity_that_carries_half_the_heat": 2.1}, "heat_carriers_along_the_best_direction": {"median_speed_km_per_s": 2.0, "median_lifetime_ps": 3.6, "percent_of_heat_capacity_that_carries_half_the_heat": 2.0}, "heat_carriers_along_the_worst_direction": {"median_speed_km_per_s": 1.2, "median_lifetime_ps": 8.5, "percent_of_heat_capacity_that_carries_half_the_heat": 0.25}, "frequency_below_which_heat_is_carried_cm-1": {"50%": 50, "90%": 106}, "percent_of_heat_by_frequency_cm-1": {"0 to 20": 11, "20 to 40": 28, "40 to 60": 24, "60 to 80": 16, "80 to 100": 9, "100 to 120": 4, "120 to 140": 2, "over 140": 4}, "percent_of_heat_by_branch": {"1": 12, "2": 20, "3": 21, "4": 13, "5": 10, "6": 3, "7 to 30": 21}, "modes_that_carry_the_most_heat": [{"branch": 3, "at": "q = (1/17, 0, 0)", "equivalent_wavevectors": 2, "frequency_cm-1": 25, "speed_km_per_s": 4.6, "lifetime_ps": 50, "percent_of_heat": 5.2}, {"branch": 2, "at": "q = (1/17, 1/5, 1/5)", "equivalent_wavevectors": 8, "frequency_cm-1": 23, "speed_km_per_s": 2.4, "lifetime_ps": 23, "percent_of_heat": 2.3}, {"branch": 2, "at": "q = (0, 0, 1/5)", "equivalent_wavevectors": 2, "frequency_cm-1": 11, "speed_km_per_s": 1.9, "lifetime_ps": 100, "percent_of_heat": 2.0}, {"branch": 2, "at": "q = (0, 1/5, 0)", "equivalent_wavevectors": 2, "frequency_cm-1": 12, "speed_km_per_s": 1.8, "lifetime_ps": 79, "percent_of_heat": 1.6}, {"branch": 3, "at": "q = (1/17, 1/5, 0)", "equivalent_wavevectors": 4, "frequency_cm-1": 30, "speed_km_per_s": 3.9, "lifetime_ps": 11, "percent_of_heat": 1.6}, {"branch": 3, "at": "q = (1/17, 0, 1/5)", "equivalent_wavevectors": 4, "frequency_cm-1": 27, "speed_km_per_s": 4.0, "lifetime_ps": 10, "percent_of_heat": 1.6}, {"branch": 5, "at": "q = (2/17, 0, 1/5)", "equivalent_wavevectors": 4, "frequency_cm-1": 50, "speed_km_per_s": 4.1, "lifetime_ps": 12, "percent_of_heat": 1.5}, {"branch": 5, "at": "q = (2/17, 1/5, 1/5)", "equivalent_wavevectors": 8, "frequency_cm-1": 52, "speed_km_per_s": 3.7, "lifetime_ps": 7.3, "percent_of_heat": 1.4}], "heat_capacity_weighted_anharmonic_linewidth_percent_of_frequency": 3.9, "cubic_forces_at_classical_thermal_displacements_percent_of_harmonic": 24, "four_phonon_percent_of_heat_carrying_phonons_scattering": 16, "tunnelling_percent_of_conductivity": 10}, "ground_state": {"method": "r²SCAN", "program": "dft", "energy_above_hull_meV_per_atom": 0, "magnetic_order": "none"}, "notes_on_the_results": {"notes": ["The conductivity would be 21% higher without four-phonon scattering, and 2% lower in the relaxation-time approximation.", "Our own correction for the longest sound waves, which phono3py's mesh samples poorly, gives 8% of the conductivity.", "The grains' walls are taken to scatter every phonon. The conductivity in grains includes 0.16 W/(m K) of tunnelling, which was calculated again with the walls' scattering added to the modes' widths. The values by axis within one grain include tunnelling.", "Tunnelling isn't calculated again for the mean values without four-phonon scattering and with one isotope of each element, but is held at 0.16 W/(m K).", "By the fitted force constants, the lowest optical mode at Γ is 26 cm⁻¹, moving the atoms mostly along a, with 53% of its kinetic energy on Se (27% on Se1 and 26% on Se2), 37% on Pd and 10% on Na; and the lowest mode of the waves that double the cell, at q = (0, 0, 1/2), is 18 cm⁻¹, moving the atoms mostly along a, with 52% of its kinetic energy on Se (26% on Se1 and 26% on Se2), 36% on Pd and 13% on Na. Under 40 cm⁻¹ the fit can be off by tens of cm⁻¹, and can hide a weak instability. A mode can be low because its atoms are heavy, so these shares needn't show which atom is held most loosely.", "A separate calculation of its harmonic spectrum, by frozen waves, found no imaginary mode at its own wavevectors.", "The remaining notes are on the crystal's structure and ground state.", "An estimate puts this formula's other structure higher. It rests on a stored DFT result in the DFT code's r²SCAN+rVV10, shifted by a fit to the scale of the DFT code's r²SCAN. Only the shift depends on a structure that a learned potential relaxed.", "At its size, the gap in r²SCAN is typically 20 to 40% too narrow, by our tests, and can be under half the real one."]}, "run_times": {"this_property": ["Drawing of randomly displaced supercells: 2 s on 4 vCPUs (AMD EPYC).", "r²SCAN single point, 120 runs: from 9 s (40 atoms, 10 k-points) to 29 s (50 atoms, 16 k-points) on 16 vCPUs (AMD EPYC), summing to 30 min.", "r²SCAN single point, 26 runs (30 atoms): from 23 s to 29 s (both of those: 12 k-points) on 4 vCPUs (AMD EPYC), summing to 11 min.", "r²SCAN DFPT permittivity and Born charges with their ground state (10 atoms, 96 k-points, further k-points of its own for the field's response): 36 s on 16 vCPUs (AMD EPYC).", "phono3py and FourPhonon, phonon Boltzmann transport with three-phonon scattering and randomly sampled four-phonon processes, after a fit of force constants to given forces (10 atoms, 850 three-phonon q-points): 2.8 min on 16 vCPUs (AMD EPYC).", "Together these used 9.6 vCPU-hours."]}}